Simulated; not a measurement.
{"formula": "TiTaPd", "space_group": "P4/nmm", "property": "electric field gradients and quadrupole couplings", "method": {"name": "r²SCAN", "program": "our DFT code", "known_error": "In our tests on 74 crystals, 83 quadrupole couplings of various elements lay typically 10% from the measured ones, and within 25% four times in five, though small ones can be far off."}, "notes": ["The gradients are for atoms at rest. Vzz is the tensor's principal value of largest size. A coupling is the size of eQVzz/h, for the isotope's tabulated quadrupole moment Q (Stone, IAEA, INDC(NDS)-0833, 2021).", "Spin–orbit coupling is left out, which can move the gradients at and beside Ta. In our tests it moved some heavy elements' by next to nothing, and Bi's in Bi₂Se₃ by over half.", "The gradient at Pd is what is left of large parts that cancel. In our repeats of gradients over 0.3 × 10²¹ V/m² that passed our other checks, our DFT code's and VASP's sizes differed by over a quarter at 3 of 36 sites of Pd and 12 of 55 of Pt."], "caution": "Some of these results are doubtful; see the notes after them.", "structure": {"origin_choice": 2, "cell": {"a": 2.863, "c": 11.947}, "sites": [["Ti", "2c", 0.25, 0.25, 0.0803], ["Ta", "2c", 0.25, 0.25, 0.4072], ["Pd", "2c", 0.25, 0.25, 0.7638]], "relaxed_in": "r²SCAN", "starting_structure": "a calculated one from the Alexandria database"}, "values": {"sites": {"Ti": {"Vzz_1e21_V_per_m2": 0.27, "asymmetry": 0.0, "Vzz_axis": "along c", "isotope": "49Ti", "quadrupole_coupling_size_MHz": 1.62, "highest_NQR_line_MHz": 0.346}, "Ta": {"Vzz_1e21_V_per_m2": -6.19, "asymmetry": 0.0, "isotope": "181Ta", "quadrupole_coupling_size_MHz": 475, "highest_NQR_line_MHz": 102}, "Pd": {"Vzz_1e21_V_per_m2": -3.29, "asymmetry": 0.0, "isotope": "105Pd", "quadrupole_coupling_size_MHz": 52.5, "highest_NQR_line_MHz": 15.7}}}, "ground_state": {"method": "r²SCAN", "program": "our DFT code", "energy_above_hull_meV_per_atom": 50, "magnetic_order": "none"}, "notes_on_the_results": {"notes": ["At Ta and Pd, a coarser mesh of k-points may change the gradient by up to a quarter, or by 0.04 × 10²¹ V/m² where it is small."]}, "run_times": {"this_property": ["Our DFT code, r²SCAN single point with electric field gradients (6 atoms, 3,920 k-points): 10 s on 16 vCPUs (AMD EPYC).", "Our DFT code, r²SCAN single point with electric field gradients (6 atoms, 1,936 k-points): 19 s on 4 vCPUs (AMD EPYC).", "Together these used 3.9 vCPU-minutes."]}}